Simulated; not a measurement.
{"title": "A matched pair for the selective deposition of Ru: Ru(tmm)(CO)₃, with pyridine as the inhibitor, on Cu(111) and on SiOCH", "precursor": "Ru(tmm)(CO)₃ [tricarbonyl(trimethylenemethane)ruthenium]", "inhibitor": "pyridine", "co-reactant": "H₂ [hydrogen]", "series": ["Selective deposition: each precursor, after pyridine, on two surfaces. The first is bare Cu(111), and the second is methylated amorphous SiO₂ (a model of SiOCH), with 2.8 Si–CH₃ and 1.4 OH per nm²", "Selective deposition: Ru(tmm)(CO)₃ [tricarbonyl(trimethylenemethane)ruthenium], after each inhibitor, on two surfaces. The first is bare Cu(111), and the second is methylated amorphous SiO₂ (a model of SiOCH), with 2.8 Si–CH₃ and 1.4 OH per nm²"], "method": "Plane-wave PAW DFT, on periodic slabs. Learned potentials quenched any glass and proposed the poses and paths, and r²SCAN+rVV10 refined the lowest, so it gives the structures, bond lengths and charges. The other functionals' energies are single points on those structures, with hybrids only where the slab has a gap. A lower pose or path may exist, and only a few sorts of first reaction were searched. On a layer those were up to three sorts at what is left of the surface, and one attack on the inhibitor.", "known_errors": "Such calculations failed our test of whether they predict a measured selectivity. A kinetic rule, which we fixed beforehand, turned their energies into a call of growth on one surface, on the other, or with no selectivity. It was right for 22 of 50 published cases (44%), where always saying “no selectivity” is right for 25. Of the 25 selective cases it got 6 and had 3 backwards, and it called 9 of the other 25 selective. Where all the functionals agreed it was right for 19 of 38. On 24 further cases it got 11, as does that same guess. This tests the slabs, the energies and that rule together, and says nothing of any one energy's accuracy. The simpler comparisons of rates that are given here weren't tested themselves, and neither they nor the methods' agreement should be read as a forecast of whether or where a film grows. Each surface is one small, ideal patch, which is taken to stay as it is. A rate is that of the most reactive site that was found, however scarce, so a face with few such sites can seem as reactive as one with many. Steps, grain boundaries, dirt, later reactions, the precursor's decomposition in the gas and the growth of nuclei are left out, so a ratio of first steps' rates isn't a film's selectivity. This method's transition states missed our check against measurements: r²SCAN+rVV10 put 18 of 19, mostly of small molecules on silicon and metals, lower against the gas than experiments do, and was off by 0.38 eV on average (76% of their mean size, or 3.7 decades in a rate at 250 °C), and rev-vdW-DF2 by 0.30 eV (59%). A second check judged r²SCAN+rVV10's mean errors by pass marks that we fixed beforehand. Its measurements are mostly of small molecules, and its desorptions mostly of weakly bound ones, near 200 K. The 55 free-energy barriers to desorption from metals were 22% off, mostly too high, which passes, but is no better than guessing one value for all (rev-vdW-DF2 was 30% off, mostly too low, and misses). Without Au and Ag r²SCAN+rVV10's error is 32%, which would miss. The 31 on bare oxides and graphite were 18% off, which passes (rev-vdW-DF2 was 29% off, and misses). The 20 prefactors of desorption were 1.5 decades off, mostly too high, which only just passes, but is no better than guessing one value for all. The 16 free-energy barriers to a first reaction on metals were 26% off, mostly too low, which misses (rev-vdW-DF2 was 26% off, mostly too low, and misses). The 14 free-energy barriers to a layer's decomposition on metals were 51% off, mostly too high, which misses, and is no better than guessing one value for all (rev-vdW-DF2 was 50% off, and misses). The worst was four times too high, in a perfect layer that left its fragments no free site, and 3 more layers gave no value. The 10 chances that a precursor reacts at a collision were 4.2 decades off, too high in 8, which misses, and is no better than guessing one value for all (rev-vdW-DF2 was 4.0 decades off, too high in 8, and misses). About half of those references are our estimates from the dose that saturates a face, whereas the calculation is for its best site. The 12 chances that H₂ or CH₄ reacts at a collision with a metal were 1.6 decades off, too high in 12, which passes (rev-vdW-DF2 was 1.0 decades off, too high in 10, and passes). The 43 full layers' densities were 27% off, which misses. On metals the outcome was right for 42 of 43 molecules that react on heating, and 18 of 27 that leave whole, which misses. Another 5 of its slowest cases hadn't ended. No rate was checked for a precursor of Mo, Ru or Hf, on a native oxide, or for any precursor on a layer. The SiOCH slab may not be in its lowest form. ", "definitions": "Energies are electronic ones, in eV, with no zero-point term. A binding energy, a top and a reaction energy count from the surface and the molecule apart, and are negative where they lie lower. A reaction's top is its highest saddle, or what stands in for one, and its products may lie higher still. Its barrier is that top above the whole molecule's bound state, as it's given. No barrier was searched between that state and the gas or a path's start, so the desorption barrier is taken as the binding's size. A reaction's values are those of the site where its path was followed, and its product may lie lower at another. A table of the fastest reaction's rates takes each method's own fastest at each temperature. But on a layer each reaction's way in from the gas was followed too, and gives the top where it's the harder step. A layer's loss counts from the intact layer, with any co-reactant apart. It's that of one of the better-held molecules, so a weaker one may go sooner, and the last ones later. A method that has no value for it is given r²SCAN+rVV10's in the fates. Those and the uptakes are a freshly dosed layer's, before any co-reactant. A star marks what is bound to the surface, and ·H a molecule or ligand that has taken up a hydrogen.", "rates": {"about": "Rates are by transition-state theory, from each named method's energies on r²SCAN+rVV10's structures, with a value for each temperature. The spread is the range of the methods' logarithms. rev-vdW-DF2 and optB88-vdW are close kin, so their agreement shows little. Gases are ideal, with their translation, rigid rotation, symmetry number and spin. Calculated vibrations are r²SCAN+rVV10's harmonic ones, of the whole molecule and of the surface's light atoms that it engages. A small imaginary one counts as real, and any under 50 cm⁻¹ is raised to that. Estimated vibrations come from a rule of ours, which turns a gas's rigid motions into soft vibrations and is fitted to calculated ones, so their prefactors are only typical ones. On 919 calculated states, most of them outside that fit, it misses the free energy's thermal part by 12% on average (about 13-fold in a rate at 280 °C), and by far more with bulky ligands, so it's shifted to match a like calculated state where there is one. For a bulky precursor that is bonded or reacting on an insulator's layer, that shift instead comes from fits of ours to how tightly its structure is held, made on about 4,000 calculated states. With each face left out in turn, they miss those states' thermal part by 5% on average (about threefold in a rate at 250 °C). They're less sure in the most crowded states, and at a top that is no saddle. On a conductor's layer the same fits are used, and are less sure, since they were made on insulators. They're corrected there by half of their mean miss on the clean face, for that precursor or else for others. Every site is taken to cover 0.2 nm², to match the calculated one, to ignore its neighbours and to trap each molecule that strikes it while it's empty. Desorption follows from that by detailed balance. “At once” marks a constant over kT/h, about 10¹³ s⁻¹, where this theory fails and no spread is given. A reaction's rate is how fast an unreacted site is converted for good, if that were its only reaction. A product can fall back until its by-product leaves, or until a further step uses it up, which is assumed to take a second. Only the time that a site spends unreacted is counted, unless a reaction's note says otherwise, so a rate can exceed that step's. A layer's group that leaves as a molecule counts as lost only once it's in the gas. An H atom that splits off an arriving molecule on a metal is assumed not to return. The rate includes the wait for a molecule, so it can't exceed the collisions, and methods that all reach that limit may still differ on the barrier. Tunnelling, other conformers and a weakly bound molecule's free gliding are left out, so the spread isn't the whole error. These are single steps on an ideal face, and not rates of growth.", "celsius": [150, 250, 350], "pressures_Pa": {"precursor": 10, "inhibitor": 100, "co-reactant": 100}}, "surfaces": {"Cu(111)": {"is": "bare Cu(111)", "work_function_eV": {"r²SCAN+rVV10": 4.93}}, "SiOCH": {"is": "methylated amorphous SiO₂ (a model of SiOCH), with 2.8 Si–CH₃ and 1.4 OH per nm²", "note": "This is one patch of 1.5 nm² of one glass, whose sites differ from each other and from other patches'. It has strained small rings, and hollows about 5 Å deep. Its methyls are all on top, where a real low-k film also has them inside, and often pores.", "slab's_band_edges_from_the_vacuum_eV": {"r²SCAN+rVV10": {"highest_filled": -7.73, "lowest_empty": -1.43}, "HSE06-D3(BJ)": {"highest_filled": -8.57, "lowest_empty": -1.24}}}}, "precursor_on_the_clean_surfaces": {"Cu(111)": {"cell": "0.88 nm², 64 atoms before the gas, 4×4 k-points and 540 eV", "doubts": ["Some of these results are doubtful; see the notes after them."], "whole_molecule": {"held_by": "3 bonds between its C and the face's Cu and 3 bonds between its Ru and the face's Cu", "shortest_distances_Å": {"its C to the face's Cu": 1.97, "its Ru to the face's Cu": 2.8}, "its_most_stretched_bond": "Ru–C, by 7%", "bader_charge_of_the_bound_molecule_e": -0.49, "binding_energy_eV": {"r²SCAN+rVV10": -0.74, "rev-vdW-DF2": -0.19, "optB88-vdW": -0.2, "spread": "0.55 eV (74%)"}, "vibrations": "calculated", "desorption": {"log10_prefactor_per_second_at_250_C": 18.4, "log10_rate_constant_per_second": {"r²SCAN+rVV10": [10.4, 11.9, 12.9], "rev-vdW-DF2": ["at once", "at once", "at once"], "optB88-vdW": ["at once", "at once", "at once"]}}}, "fastest_reaction_by_r²SCAN+rVV10_at_250_C": {"equation": "Ru(tmm)(CO)₃ → Ru(tmm)(CO)₂* + CO*", "doubts": ["Its top is the highest structure on the lowest way through all that DFT's search calculated, and may be no true saddle.", "Some of these results are doubtful; see the notes after them."], "sort": "scission of its Ru–CO bond", "lengths_at_its_top_Å": {"Ru–C, parting": 2.1}, "bader_charge_of_the_gas's_atoms_at_its_end_e": -0.65, "barrier_eV": {"r²SCAN+rVV10": 0.12, "rev-vdW-DF2": 0.14, "optB88-vdW": 0.16, "spread": "0.04 eV (33%)"}, "top_eV": {"r²SCAN+rVV10": -0.62, "rev-vdW-DF2": -0.05, "optB88-vdW": -0.04, "spread": "0.58 eV (94%)"}, "reaction_energy_eV": {"r²SCAN+rVV10": -1.67, "rev-vdW-DF2": -1.08, "optB88-vdW": -1.12, "spread": "0.59 eV (35%)"}, "vibrations": "calculated", "log10_prefactor_per_second_at_250_C": 13.4, "notes_on_the_results": {"doubts": ["An approximate top stands in for its transition state, so its rate is rough. By r²SCAN+rVV10 at 250 °C its product mostly falls back, so its rate rests on the assumed further step, and would be higher if that is quicker, as when its parts move apart on the metal or one of them desorbs."]}}, "other_reactions": [{"equation": "Ru(tmm)(CO)₃ → Ru(CO)₃* + tmm*", "doubts": ["Some of these results are doubtful; see the notes after them."], "r²SCAN+rVV10": {"reaction_energy_eV": -1.66}, "notes_on_the_results": {"doubts": ["At 250 °C its product mostly falls back.", "One of its bonds parts where no saddle was located, so its saddle is that of another stage.", "Its saddle is very loose, or another motion's.", "On its path the molecule comes near its periodic image, so the values include that contact."]}}, {"equation": "Ru(tmm)(CO)₃ → C₇H₅O₃Ru* + H*, by C–H scission", "r²SCAN+rVV10": {"top_eV": -0.05, "reaction_energy_eV": -0.54}}], "notes_on_the_results": {"doubts": ["The lowest pose, at -1.38 eV in r²SCAN+rVV10, has one of the molecule's own bonds open. It isn't taken as the bound molecule, as a reaction's path opens such a bond on its way. That can be easy, and a molecule that settles in that pose is held more firmly, and may face higher barriers, than is given."]}}, "SiOCH": {"cell": "1.45 nm², 109 atoms before the gas, 1×1 k-points and 540 eV", "whole_molecule": {"held_by": "1 hydrogen bond between its O and the face's H", "shortest_distances_Å": {"its O to the face's H": 2.1}, "bader_charge_of_the_bound_molecule_e": 0.0, "binding_energy_eV": {"r²SCAN+rVV10": -0.62, "rev-vdW-DF2": -0.55, "optB88-vdW": -0.78, "HSE06-D3(BJ)": -0.7, "ωB97M-V": -0.64, "spread": "0.23 eV (37%)"}, "vibrations": "calculated", "desorption": {"log10_prefactor_per_second_at_250_C": 17.4, "log10_rate_constant_per_second": {"r²SCAN+rVV10": [11.4, 12.6, "at once"], "rev-vdW-DF2": [12.3, "at once", "at once"], "optB88-vdW": [9.5, 11.0, 12.0], "HSE06-D3(BJ)": [10.5, 11.8, 12.7], "ωB97M-V": [11.2, 12.4, "at once"], "spread": [2.8, null, null]}}}, "fastest_reaction_by_r²SCAN+rVV10_at_250_C": {"equation": "O–H* + Ru(tmm)(CO)₃ → O–Ru(CO)₃(tmm·H)*", "doubts": ["Some of these results are doubtful; see the notes after them."], "sort": "addition of the face's O–H to its tmm ligand and its Ru", "lengths_at_its_top_Å": {"O–H, parting": 0.99, "H–C, forming": 1.87, "Ru–O, forming": 2.7}, "bader_charge_of_the_gas's_atoms_at_its_end_e": 0.73, "barrier_eV": {"r²SCAN+rVV10": 1.07, "rev-vdW-DF2": 1.01, "optB88-vdW": 1.0, "HSE06-D3(BJ)": 1.14, "ωB97M-V": 1.27, "spread": "0.27 eV (25%)"}, "top_eV": {"r²SCAN+rVV10": 0.46, "rev-vdW-DF2": 0.47, "optB88-vdW": 0.22, "HSE06-D3(BJ)": 0.44, "ωB97M-V": 0.63, "spread": "0.41 eV (89%)"}, "reaction_energy_eV": {"r²SCAN+rVV10": -0.94, "rev-vdW-DF2": -0.77, "optB88-vdW": -1.09, "HSE06-D3(BJ)": -0.95, "ωB97M-V": -1.05, "spread": "0.32 eV (34%)"}, "vibrations": "calculated", "log10_prefactor_per_second_at_250_C": 13.0, "notes_on_the_results": {"doubts": ["By r²SCAN+rVV10 at 250 °C its product mostly falls back, so its rate rests on the assumed further step, and would be higher if that is quicker.", "Its saddle is very loose, or another motion's.", "Its reaction energy is that of a lower form of the product, to which no way was calculated."]}}, "other_reactions": [{"equation": "Ru(tmm)(CO)₃ → Ru(tmm)(CO)₂* + CO", "r²SCAN+rVV10": {"reaction_energy_with_the_by_product_in_the_gas_eV": 1.17}}]}}, "inhibitor_on_the_clean_surfaces": {"Cu(111)": {"cell": "0.88 nm², 64 atoms before the gas, 4×4 k-points and 510 eV", "whole_molecule": {"held_by": "1 bond between its N and the face's Cu", "shortest_distances_Å": {"its N to the face's Cu": 2.07}, "bader_charge_of_the_bound_molecule_e": 0.04, "binding_energy_eV": {"r²SCAN+rVV10": -0.98, "rev-vdW-DF2": -0.78, "optB88-vdW": -0.84, "spread": "0.20 eV (20%)"}, "vibrations": "calculated", "desorption": {"log10_prefactor_per_second_at_250_C": 16.4, "log10_rate_constant_per_second": {"r²SCAN+rVV10": [6.1, 8.1, 9.4], "rev-vdW-DF2": [8.5, 10.0, 11.0], "optB88-vdW": [7.7, 9.4, 10.5], "spread": [2.4, 1.9, 1.6]}}}, "fastest_reaction_by_r²SCAN+rVV10_at_250_C": {"equation": "pyridine → C₅H₄N* + H*, by C–H scission", "doubts": ["Some of these results are doubtful; see the notes after them."], "sort": "scission of one of its C–H bonds", "lengths_at_its_top_Å": {"C–H, parting": 1.57}, "bader_charge_of_the_gas's_atoms_at_its_end_e": -0.69, "barrier_eV": {"r²SCAN+rVV10": 1.07, "rev-vdW-DF2": 1.16, "optB88-vdW": 1.27, "spread": "0.20 eV (19%)"}, "top_eV": {"r²SCAN+rVV10": 0.09, "rev-vdW-DF2": 0.39, "optB88-vdW": 0.43, "spread": "0.34 eV"}, "reaction_energy_eV": {"r²SCAN+rVV10": -0.76, "rev-vdW-DF2": -0.35, "optB88-vdW": -0.32, "spread": "0.44 eV (58%)"}, "vibrations": "calculated", "log10_prefactor_per_second_at_250_C": 12.6, "notes_on_the_results": {"doubts": ["By r²SCAN+rVV10 at 250 °C its H could return within a second, so its rate holds only if that H is carried off."]}}, "log10_rate_of_the_fastest_reaction_per_site_per_second": {"r²SCAN+rVV10": [1.1, 1.2, 1.3], "rev-vdW-DF2": [-2.3, -1.6, -1.1], "optB88-vdW": [-2.8, -2.0, -1.4], "spread": [3.9, 3.2, 2.7]}}, "SiOCH": {"cell": "1.45 nm², 109 atoms before the gas, 1×1 k-points and 540 eV", "whole_molecule": {"held_by": "1 hydrogen bond between its N and the face's H", "shortest_distances_Å": {"its N to the face's H": 1.63}, "bader_charge_of_the_bound_molecule_e": 0.08, "binding_energy_eV": {"r²SCAN+rVV10": -0.84, "rev-vdW-DF2": -0.81, "optB88-vdW": -0.98, "HSE06-D3(BJ)": -0.92, "ωB97M-V": -0.82, "spread": "0.17 eV (20%)"}, "vibrations": "calculated", "desorption": {"log10_prefactor_per_second_at_250_C": 16.6, "log10_rate_constant_per_second": {"r²SCAN+rVV10": [7.7, 9.4, 10.6], "rev-vdW-DF2": [8.1, 9.7, 10.8], "optB88-vdW": [6.1, 8.1, 9.4], "HSE06-D3(BJ)": [6.7, 8.6, 9.9], "ωB97M-V": [8.0, 9.6, 10.7], "spread": [2.0, 1.6, 1.4]}}}, "reactions": "None was found, of the sorts that are searched."}}, "inhibitor_layers": {"Cu(111)": {"form": "a layer of C₅H₄N from pyridine, held by N–Cu and C–Cu bonds (pyridine → C₅H₄N* + ½ H₂)", "molecules_in_the_cell": 7, "molecules_per_nm2": 4.7, "height_Å": 5.3, "bonds_to_the_face": {"C–Cu": {"for_each_molecule": 1.7, "mean_Å": 2.06}, "N–Cu": {"for_each_molecule": 1.0, "mean_Å": 2.0}}, "share_of_the_face_hidden_from_above": 0.95, "widest_opening_from_above_Å": 1.0, "widest_opening_with_one_missing_Å": 2.7, "energy_of_adding_the_first_eV": {"r²SCAN+rVV10": -0.44, "rev-vdW-DF2": -0.2, "optB88-vdW": -0.22, "spread": "0.24 eV (55%)"}, "loss_by_H₂": {"equation": "C₅H₄N* + H₂ → pyridine + H*", "top_eV": {"r²SCAN+rVV10": 0.7, "rev-vdW-DF2": 0.84, "optB88-vdW": 0.93, "spread": "0.23 eV (33%)"}, "reaction_energy_with_the_by_product_in_the_gas_eV": {"r²SCAN+rVV10": -0.02, "rev-vdW-DF2": -0.15, "optB88-vdW": 0.01, "spread": "0.16 eV"}, "vibrations": "calculated", "log10_rate_per_molecule_per_second": {"r²SCAN+rVV10": [-3.8, -2.4, -1.3], "rev-vdW-DF2": [-5.6, -3.7, -2.5], "optB88-vdW": [-6.6, -4.6, -3.2], "spread": [2.8, 2.2, 1.9]}, "notes_on_the_results": {"doubts": ["This is of H₂'s binding. No bound state of the whole molecule was found."]}}, "notes_on_the_results": {"doubts": ["At 200 °C, with the inhibitor at 100 Pa and what it gives off at 0.1 Pa, this layer's free energy is about 0.8 eV a cell above that of a layer of 2 molecules, by r²SCAN+rVV10 and a lone molecule's thermal terms. So it would fill only with more of the inhibitor, or less of that gas."]}}, "SiOCH": {"no_layer": "No layer was built, since by r²SCAN+rVV10 the whole molecule leaves within a second even at 100 °C, and no reaction that was found would leave a lasting product within an hour at 1 kPa and up to 400 °C."}}, "precursor_on_a_full_layer": {"Cu(111)": {"note": "These take the layer as given, though r²SCAN+rVV10 doesn't show it to stay at 350 °C.", "cell": "1.48 nm², with 178 atoms in the slab and its layer, 2×2 k-points and a cutoff of 540 eV", "not_searched": ["The clean face's reaction Ru(tmm)(CO)₃ → C₇H₅O₃Ru* + H*, by C–H scission wasn't searched here.", "The products of scission of its Ru–tmm bond didn't keep their bonds as DFT relaxed them."], "whole_molecule": {"held_by": "no bond or hydrogen bond, going by distances", "shortest_distances_Å": {"its C to an inhibitor's H": 2.62}, "height_of_its_Ru_above_the_undisturbed_layer's_highest_heavy_atom_Å": 3.7, "bader_charge_of_the_bound_molecule_e": -0.01, "binding_energy_eV": {"r²SCAN+rVV10": -0.5, "rev-vdW-DF2": -0.43, "optB88-vdW": -0.61, "spread": "0.18 eV (36%)"}, "vibrations": "estimated", "desorption": {"log10_rate_constant_per_second": {"r²SCAN+rVV10": [12.9, "at once", "at once"], "rev-vdW-DF2": ["at once", "at once", "at once"], "optB88-vdW": [11.6, 12.7, "at once"]}}}, "fastest_reaction_by_r²SCAN+rVV10_at_250_C": {"equation": "Ru(tmm)(CO)₃ → Ru(tmm)(CO)₂* + CO*", "doubts": ["Its way in between the inhibitors wasn't followed all the way from the gas, and may have a higher point.", "Some of these results are doubtful; see the notes after them."], "sort": "scission of its Ru–CO bond", "lengths_at_its_top_Å": {"Ru–C, parting": 2.84}, "barrier_eV": {"r²SCAN+rVV10": 2.83, "rev-vdW-DF2": 2.74, "optB88-vdW": 2.53, "spread": "0.30 eV (11%)"}, "top_eV": {"r²SCAN+rVV10": 2.32, "rev-vdW-DF2": 2.32, "optB88-vdW": 1.92, "spread": "0.40 eV (17%)"}, "reaction_energy_eV": {"r²SCAN+rVV10": 1.76, "rev-vdW-DF2": 1.74, "optB88-vdW": 1.33, "spread": "0.43 eV (24%)"}, "vibrations": "estimated", "log10_prefactor_per_second_at_250_C": 13.1, "notes_on_the_results": {"doubts": ["By r²SCAN+rVV10 at 250 °C its product mostly falls back, so its rate rests on the assumed further step, and would be higher if that is quicker.", "Its saddle wasn't followed down to the reactants and the products.", "The search drew one of the face's own Cu atoms 2.2 Å up, and the energies include that. No barrier to that was calculated.", "The search drew one of the face's own Cu atoms 2.1 Å up in the products, and the energies include that. No barrier to that was calculated."]}}}}, "precursor_on_a_layer_with_one_molecule_missing": {"Cu(111)": {"note": "These take the layer as given, though r²SCAN+rVV10 doesn't show it to stay at 350 °C.", "cell": "1.48 nm², with 168 atoms in the slab and its layer, 2×2 k-points and a cutoff of 540 eV", "not_searched": ["The clean face's reaction Ru(tmm)(CO)₃ → C₇H₅O₃Ru* + H*, by C–H scission wasn't searched here.", "The products of scission of its Ru–tmm bond didn't keep their bonds as DFT relaxed them."], "whole_molecule": {"held_by": "no bond or hydrogen bond, going by distances", "shortest_distances_Å": {"its H to an inhibitor's H": 2.21}, "height_of_its_Ru_above_the_undisturbed_layer's_highest_heavy_atom_Å": 2.0, "bader_charge_of_the_bound_molecule_e": -0.03, "binding_energy_eV": {"r²SCAN+rVV10": -0.59, "rev-vdW-DF2": -0.49, "optB88-vdW": -0.75, "spread": "0.26 eV (44%)"}, "vibrations": "estimated", "desorption": {"log10_prefactor_per_second_at_250_C": 17.6, "log10_rate_constant_per_second": {"r²SCAN+rVV10": [11.8, 12.9, "at once"], "rev-vdW-DF2": ["at once", "at once", "at once"], "optB88-vdW": [10.0, 11.4, 12.4]}}}, "fastest_reaction_by_r²SCAN+rVV10_at_250_C": {"equation": "Ru(tmm)(CO)₃ → Ru(tmm)(CO)₂* + CO*", "doubts": ["Some of these results are doubtful; see the notes after them."], "sort": "scission of its Ru–CO bond", "lengths_at_its_top_Å": {"Ru–C, parting": 2.45}, "barrier_eV": {"r²SCAN+rVV10": 1.56, "rev-vdW-DF2": 2.09, "optB88-vdW": 2.19, "spread": "0.63 eV (40%)"}, "reaction_energy_eV": {"r²SCAN+rVV10": 0.71, "rev-vdW-DF2": 1.34, "optB88-vdW": 1.16, "spread": "0.63 eV (89%)"}, "vibrations": "estimated", "log10_prefactor_per_second_at_250_C": 10.4, "notes_on_the_results": {"doubts": ["By r²SCAN+rVV10 at 250 °C its product mostly falls back, so its rate rests on the assumed further step, and would be higher if that is quicker, as when its parts move apart on the metal or one of them desorbs.", "Its saddle wasn't followed down to the reactants and the products.", "The search moved inhibitors by up to 2.5 Å across the face, and the energies include that. No barrier to those moves was calculated, so the layer may block more than this shows."]}}}}, "comparison": {"about": "These are calculated steps on ideal slabs, and no forecast of whether or where a film grows, even where the methods agree. A rule that we built on such steps called 22 of 50 published cases of selective deposition rightly (44%), where always saying “no selectivity” gets 25. What follows comes from the same states as the rates above. The precursor's uptake is how often an empty site gains it for at least a second. Where the bound molecule stays that long, every collision is assumed to count, less any that a calculated saddle before that state turns back. Otherwise it's the collisions times the chance of its likeliest reaction that leaves its central atom there. It has a range where a product can fall back or carry that atom off, or where the whole molecule, if it ignored its neighbours, would fill most sites but leaves within a second, as the further step that uses that state up takes a second or no time. Where r²SCAN+rVV10 has a by-product leave within that second, its calculated exit is the further step, and gives no range. By our own criterion the inhibitor stays where a lone molecule takes the layer's form within 100 s at 100 Pa, and then can't return to the gas within a second. A form that loses an H to a metal, or an acidic one to a bare metallic nitride's N or a metal's adsorbed O (whose hop to the metal is assumed), stays instead unless it's over 0.2 eV uphill in free energy, with that H adsorbed or gone as H₂ at 0.1 Pa, and always where we lack the H's energy. The layer is then taken to be complete, unless heat removes one of its molecules, or takes one over the top of a scission on a metal (other than a β hydrogen's), within a second, which may only thin it, and the precursor then has no rate. Nor has it where a form that wouldn't last crosses such a top, or loses one of two fragments other than H, sooner than it returns to the gas. Otherwise, where no form stays the surface is taken to be clean, though a few molecules may still break there, and where only another form does, whose layer wasn't calculated, the precursor has no rate. A layer is full by our own cut-off on what a further molecule gains, and a missing molecule's site is as it was before the inhibitor came. Further bonds, cross-links and reactions of a molecule's leftover ligands are left out, and only a few sorts of loss were searched. A form that has given off a by-product is assumed not to return, though on a hydroxylated oxide it might, by taking a neighbouring OH's proton.", "the_inhibitor's_fate": {"Cu(111)": {"note": "These leave out its decomposition, which has no calculated rate.", "r²SCAN+rVV10": ["stays but may not fill its layer", "stays only if its by-product can't return", "doesn't stay"], "rev-vdW-DF2": ["doesn't stay", "doesn't stay", "doesn't stay"], "optB88-vdW": ["doesn't stay", "doesn't stay", "doesn't stay"]}, "SiOCH": {"r²SCAN+rVV10": ["doesn't stay", "doesn't stay", "doesn't stay"], "rev-vdW-DF2": ["doesn't stay", "doesn't stay", "doesn't stay"], "optB88-vdW": ["doesn't stay", "doesn't stay", "doesn't stay"], "HSE06-D3(BJ)": ["doesn't stay", "doesn't stay", "doesn't stay"], "ωB97M-V": ["doesn't stay", "doesn't stay", "doesn't stay"]}}, "log10_of_the_precursor's_uptake_on_Cu(111)_over_that_on_SiOCH": {"without the inhibitor": {"r²SCAN+rVV10": [10.9, "8.8 to 10.2", "5.8 to 11.0"], "rev-vdW-DF2": [6.0, "2.7 to 7.3", "0.8 to 8.3"], "optB88-vdW": ["3.1 to 5.0", "0.7 to 5.3", "-1.4 to 6.6"], "spread": [7.8, 8.1, 7.2]}}, "at_250_C": {"the inhibitor": "By r²SCAN+rVV10, on Cu(111) the inhibitor stays only if its by-product can't return, and on SiOCH it doesn't stay. On Cu(111) the layer's form lasts only if the H that it loses is carried off. On Cu(111) H₂ removes a better-held molecule of the layer in about 10^2 s (C₅H₄N* + H₂ → pyridine + H*, +0.0 eV). What that leaves can differ from the calculated gap. On Cu(111) the full layer's free energy is about 1.2 eV a cell above that of the clean face, with its by-product at 0.1 Pa, so it may not fill. On Cu(111) no rate is given for the layer's loss by heat. By rev-vdW-DF2 and optB88-vdW, on Cu(111) it doesn't stay.", "without the inhibitor": "By r²SCAN+rVV10, on Cu(111) the precursor is taken up by reacting (Ru(tmm)(CO)₃ → Ru(tmm)(CO)₂* + CO*), at very roughly 10^3 s⁻¹, or at about 10^4 s⁻¹ if the product of another path (Ru(tmm)(CO)₃ → Ru(CO)₃* + tmm*), which can fall back, is used up at once. On Cu(111) the top is approximate, so the rate is rough. On SiOCH the precursor is taken up by reacting (O–H* + Ru(tmm)(CO)₃ → O–Ru(CO)₃(tmm·H)*), at about 10^-6 s⁻¹. On SiOCH that reaction may have an easier way than the one that is given, so the rate may be too low. Its calculated uptake is at least tenfold faster on Cu(111) by r²SCAN+rVV10 and rev-vdW-DF2, but left undecided between the two by optB88-vdW."}}, "run_times": {"about": "Measured hours of all the calculations that this pair draws on, most of which other records share. A card is a GPU.", "programs": ["dft", "dft", "PET-MAD-S 1.6.0", "dft-python", "simple-dftd3 1.7"], "r²SCAN+rVV10": {"core_hours": 1250.3, "card_hours": 0.31}, "rev-vdW-DF2": {"core_hours": 184.56}, "optB88-vdW": {"core_hours": 181.02}, "HSE06-D3(BJ)": {"core_hours": 1.9, "card_hours": 0.06}, "ωB97M-V": {"core_hours": 4.45, "card_hours": 0.12}, "searches, and other runs": {"core_hours": 722.2, "card_hours": 0.17}}}